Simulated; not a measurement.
{"formula": "RbHg2RuBr8", "space_group": "P-1", "property": "electric field gradients and quadrupole couplings", "method": {"name": "r²SCAN+rVV10", "program": "dft", "known_error": "These runs use the DFT code's usual PAW data, as the ground state did."}, "notes": ["The gradients are for atoms at rest. Vzz is the tensor's principal value of largest size. A coupling is the size of eQVzz/h, for the isotope's tabulated quadrupole moment Q (Stone, IAEA, INDC(NDS)-0833, 2021). A site's number counts its element's sites in the structure's order.", "Spin–orbit coupling is left out, which can move the gradients at and beside Hg. In our tests it moved some heavy elements' by next to nothing, and Bi's in Bi₂Se₃ by over half.", "We haven't compared a gradient at Hg with measurement, so the known error doesn't cover it.", "The gradients are those of the magnetic state, whose order, uneven filling of the orbitals or slight distortion can give a site a gradient or an asymmetry that the structure's symmetry forbids. Where it makes a site's atoms differ, the largest is given. An NQR line leaves out the hyperfine field of that order, which would split it.", "The gradient at Ru depends on how its open d shell is filled, which spin–orbit coupling, left out here, can change. In our tests on four salts of Fe with nearly degenerate d orbitals, the splittings were mostly 1.6 to 3 times too large.", "The remaining notes are on the crystal's structure and ground state.", "Without a U, the gap in r²SCAN+rVV10 of a compound with moments on an open d shell can be several times too narrow.", "The magnetic orders were compared without spin–orbit coupling, which is strong on Ru, and can change which is lowest.", "r²SCAN+rVV10 can choose the wrong magnetic order, or give one to a crystal that really has none."], "caution": "Some of these results are doubtful; see the notes after them.", "structure": {"cell": {"a": 6.689, "b": 6.824, "c": 8.518, "alpha": 70.95, "beta": 84.34, "gamma": 83.74}, "sites": [["Rb", "1a", 0, 0, 0], ["Hg", "2i", 0.5032, 0.4196, 0.267], ["Ru", "1g", 0, 0.5, 0.5], ["Br", "2i", 0.0837, 0.5151, 0.7766], ["Br", "2i", 0.2926, 0.7082, 0.3669], ["Br", "2i", 0.2188, 0.1716, 0.5368], ["Br", "2i", 0.5001, 0.8048, 0.919]], "relaxed_in": "r²SCAN+rVV10", "starting_structure": "a calculated one from the Alexandria database"}, "values": {"sites": {"Rb": {"Vzz_1e21_V_per_m2": 2.57, "asymmetry": 0.06, "isotope": "87Rb", "quadrupole_coupling_size_MHz": 8.31, "highest_NQR_line_MHz": 4.16}, "Hg": {"Vzz_1e21_V_per_m2": -29.6, "asymmetry": 0.72, "Vzz_axis": "at 15° to its shortest bond (to Br)", "isotope": "201Hg", "quadrupole_coupling_size_MHz": 277, "highest_NQR_line_MHz": 150}, "Ru": {"Vzz_1e21_V_per_m2": -17.8, "asymmetry": 0.24, "isotope": "101Ru", "quadrupole_coupling_size_MHz": 198, "highest_NQR_line_MHz": 58.7}, "Br1": {"Vzz_1e21_V_per_m2": 26.1, "asymmetry": 0.99, "isotope": "79Br", "quadrupole_coupling_size_MHz": 195, "highest_NQR_line_MHz": 112}, "Br2": {"Vzz_1e21_V_per_m2": -29.5, "asymmetry": 0.53, "isotope": "79Br", "quadrupole_coupling_size_MHz": 220, "highest_NQR_line_MHz": 115}, "Br3": {"Vzz_1e21_V_per_m2": 28.7, "asymmetry": 0.49, "isotope": "79Br", "quadrupole_coupling_size_MHz": 214, "highest_NQR_line_MHz": 111}, "Br4": {"Vzz_1e21_V_per_m2": 38.9, "asymmetry": 0.06, "isotope": "79Br", "quadrupole_coupling_size_MHz": 290, "highest_NQR_line_MHz": 145}}}, "ground_state": {"method": "r²SCAN+rVV10", "program": "dft", "energy_above_hull_meV_per_atom": 19, "magnetic_order": "ferromagnetic", "kind_of_order_is_decided_in_this_method": false}, "notes_on_the_results": {"notes": ["Where the asymmetry is near 1, Vzz's sign and axis say little.", "The remaining notes are on the crystal's structure and ground state.", "The crystal's relaxation moved far from the starting structure.", "The magnetic order is undecided, since the lowest states are too close to rank with confidence.", "The gap depends on the order: in r²SCAN+rVV10 and on the same k-points, another state, with opposed spins and no net moment, has a gap that is 0.06 eV wider."]}, "run_times": {"this_property": ["r²SCAN+rVV10 single point with electric field gradients (12 atoms, 120 k-points, spin-polarised): 68 s on 16 vCPUs (Intel Xeon)."]}}